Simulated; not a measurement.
{"formula": "Ba2CuIr3O12", "space_group": "P-1", "property": "electric field gradients and quadrupole couplings", "method": {"name": "r²SCAN+U (U = 3 eV on Cu)", "program": "dft", "known_error": "These runs use the DFT code's usual PAW data, as the ground state did."}, "notes": ["The gradients are for atoms at rest. Vzz is the tensor's principal value of largest size. A coupling is the size of eQVzz/h, for the isotope's tabulated quadrupole moment Q (Stone, IAEA, INDC(NDS)-0833, 2021). A site's number counts its element's sites in the structure's order.", "Spin–orbit coupling is left out, which can move the gradients at and beside Ir. In our tests it moved some heavy elements' by next to nothing, and Bi's in Bi₂Se₃ by over half.", "The gradients are those of the magnetic state, whose order, uneven filling of the orbitals or slight distortion can give a site a gradient or an asymmetry that the structure's symmetry forbids. Where it makes a site's atoms differ, the largest is given. An NQR line leaves out the hyperfine field of that order, which would split it.", "The gradient at Ir depends on how its open d shell is filled, which spin–orbit coupling, left out here, can change. In our tests on four salts of Fe with nearly degenerate d orbitals, the splittings were mostly 1.6 to 3 times too large.", "The remaining notes are on the crystal's structure and ground state.", "The magnetic orders were compared without spin–orbit coupling, which is strong on Ir, and can change which is lowest.", "r²SCAN+U can choose the wrong magnetic order, or give one to a crystal that really has none."], "caution": "The crystal's structure or ground state is in some doubt; see the notes after the results.", "structure": {"cell": {"a": 6.316, "b": 6.898, "c": 6.983, "alpha": 61.76, "beta": 88.29, "gamma": 63.35}, "sites": [["Ba", "2i", 0.1253, 0.2713, 0.3365], ["Cu", "1a", 0, 0, 0], ["Ir", "1d", 0.5, 0, 0], ["Ir", "1e", 0.5, 0.5, 0], ["Ir", "1h", 0.5, 0.5, 0.5], ["O", "2i", 0.1606, 0.7025, 0.9951], ["O", "2i", 0.2015, 0.5394, 0.4773], ["O", "2i", 0.2083, 0.103, 0.8225], ["O", "2i", 0.3462, 0.3132, 0.9932], ["O", "2i", 0.3725, 0.8592, 0.2594], ["O", "2i", 0.4267, 0.6771, 0.6754]], "relaxed_in": "r²SCAN+U (U = 3 eV on Cu)", "starting_structure": "a calculated one from the Alexandria database"}, "values": {"sites": {"Ba": {"Vzz_1e21_V_per_m2": -16.0, "asymmetry": 0.14, "isotope": "137Ba", "quadrupole_coupling_size_MHz": 91.4, "highest_NQR_line_MHz": 45.8}, "Cu": {"Vzz_1e21_V_per_m2": -11.8, "asymmetry": 0.22, "isotope": "63Cu", "quadrupole_coupling_size_MHz": 62.8, "highest_NQR_line_MHz": 31.7}, "Ir1": {"Vzz_1e21_V_per_m2": -22.6, "asymmetry": 0.49, "Vzz_axis": "at 19° to its shortest bond (to O)", "isotope": "191Ir", "quadrupole_coupling_size_MHz": 446, "highest_NQR_line_MHz": 232}, "Ir2": {"Vzz_1e21_V_per_m2": 25.9, "asymmetry": 0.41, "Vzz_axis": "towards a neighbouring O", "isotope": "191Ir", "quadrupole_coupling_size_MHz": 512, "highest_NQR_line_MHz": 263}, "Ir3": {"Vzz_1e21_V_per_m2": -24.7, "asymmetry": 0.61, "Vzz_axis": "towards a neighbouring O", "isotope": "191Ir", "quadrupole_coupling_size_MHz": 486, "highest_NQR_line_MHz": 258}, "O1": {"Vzz_1e21_V_per_m2": 8.33, "asymmetry": 0.13, "isotope": "17O", "quadrupole_coupling_size_MHz": 5.16, "highest_NQR_line_MHz": 1.54}, "O2": {"Vzz_1e21_V_per_m2": 4.76, "asymmetry": 0.05, "isotope": "17O", "quadrupole_coupling_size_MHz": 2.94, "highest_NQR_line_MHz": 0.883}, "O3": {"Vzz_1e21_V_per_m2": 6.53, "asymmetry": 0.51, "isotope": "17O", "quadrupole_coupling_size_MHz": 4.04, "highest_NQR_line_MHz": 1.16}, "O4": {"Vzz_1e21_V_per_m2": 7.32, "asymmetry": 0.46, "isotope": "17O", "quadrupole_coupling_size_MHz": 4.53, "highest_NQR_line_MHz": 1.31}, "O5": {"Vzz_1e21_V_per_m2": 10.5, "asymmetry": 0.45, "isotope": "17O", "quadrupole_coupling_size_MHz": 6.49, "highest_NQR_line_MHz": 1.88}, "O6": {"Vzz_1e21_V_per_m2": 9.17, "asymmetry": 0.33, "isotope": "17O", "quadrupole_coupling_size_MHz": 5.67, "highest_NQR_line_MHz": 1.67}}}, "ground_state": {"method": "r²SCAN+U", "program": "dft", "energy_above_hull_meV_per_atom": 29, "magnetic_order": "ferrimagnetic", "kind_of_order_is_decided_in_this_method": false}, "notes_on_the_results": {"notes": ["By Löwdin's projections in the DFT code, Ir1's d orbitals hold 6.64 electrons, and dxy + dx²−y² − (dxz + dyz)/2 − dz² is −0.05, with z along the axis of Vzz; Ir2's d orbitals hold 6.75 electrons, and dxy + dx²−y² − (dxz + dyz)/2 − dz² is +0.35, with z along the axis of Vzz; Ir3's d orbitals hold 6.61 electrons, and dxy + dx²−y² − (dxz + dyz)/2 − dz² is +0.58, with z along the axis of Vzz. These counts move charge from anions to cations, so they compare only between sites with like neighbours, and to about 0.03 electron. A positive imbalance makes Vzz more positive, but uneven p orbitals, which aren't counted, often outweigh it.", "The gradient at Ir1, Ir2 and Ir3 is less sure than the known error says.", "At Ba, Cu, O1, O2, O3, O4, O5 and O6, a coarser mesh of k-points may change the gradient by up to a quarter, or by 0.04 × 10²¹ V/m² where it is small.", "The remaining notes are on the crystal's structure and ground state.", "The crystal's relaxation moved far from the starting structure.", "The crystal's relaxation began in space group R-3m with 18 atoms in the primitive cell, and didn't keep that symmetry.", "The crystal comes out as a metal with its U, which suits insulators: a U favours moments, and an order of charges or orbitals that would open a gap can be missed."]}, "run_times": {"this_property": ["r²SCAN+U single point with electric field gradients (18 atoms, 810 k-points, spin-polarised): 4.8 min on 16 vCPUs (Intel Xeon).", "r²SCAN+U single point with electric field gradients on a coarser k-mesh as a check (18 atoms, 392 k-points, spin-polarised): 5.4 min on 16 vCPUs (Intel Xeon).", "r²SCAN+U single point (18 atoms, 392 k-points, spin-polarised): 3.1 min on 16 vCPUs (AMD EPYC).", "Together these used 3.5 vCPU-hours."]}}